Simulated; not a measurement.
{"formula": "LaNi3Rh2", "space_group": "Cmmm", "property": "electric field gradients and quadrupole couplings", "method": {"name": "r²SCAN", "program": "our DFT code", "known_error": "In our tests on 74 crystals, 83 quadrupole couplings of various elements lay typically 10% from the measured ones, and within 25% four times in five, though small ones can be far off."}, "notes": ["The gradients are for atoms at rest. Vzz is the tensor's principal value of largest size. A coupling is the size of eQVzz/h, for the isotope's tabulated quadrupole moment Q (Stone, IAEA, INDC(NDS)-0833, 2021). A site's number counts its element's sites in the structure's order."], "caution": "Some of these results are doubtful; see the notes after them.", "structure": {"cell": {"a": 5.307, "b": 8.652, "c": 3.985}, "sites": [["La", "2a", 0, 0, 0], ["Ni", "2c", 0.5, 0, 0.5], ["Ni", "4i", 0, 0.3448, 0], ["Rh", "4f", 0.25, 0.25, 0.5]], "relaxed_in": "r²SCAN", "starting_structure": "a calculated one from the Materials Project"}, "values": {"sites": {"La": {"Vzz_1e21_V_per_m2": 7.76, "asymmetry": 0.49, "Vzz_axis": "along c", "isotope": "139La", "quadrupole_coupling_size_MHz": 38.7, "highest_NQR_line_MHz": 8.08}, "Ni1": {"Vzz_1e21_V_per_m2": -0.41, "asymmetry": 0.61, "isotope": "61Ni", "quadrupole_coupling_size_MHz": 1.6, "highest_NQR_line_MHz": 0.85}, "Ni2": {"Vzz_1e21_V_per_m2": 1.12, "asymmetry": 0.61, "isotope": "61Ni", "quadrupole_coupling_size_MHz": 4.39, "highest_NQR_line_MHz": 2.33}, "Rh": {"Vzz_1e21_V_per_m2": -5.69, "asymmetry": 0.21}}}, "ground_state": {"method": "r²SCAN", "program": "our DFT code", "energy_above_hull_meV_per_atom": 36, "magnetic_order": "none", "kind_of_order_is_decided_in_this_method": false}, "notes_on_the_results": {"notes": ["The gradient at Ni1 and Ni2 is less sure than the known error says. In our repeats of gradients over 0.3 × 10²¹ V/m² that passed our other checks, our DFT code's and VASP's sizes differed by over a quarter at 17 of 48 sites of Ni and 12 of 44 of Ir, against 4% of all others.", "At Ni1, Ni2 and Rh, a coarser mesh of k-points may change the gradient by up to a quarter, or by 0.04 × 10²¹ V/m² where it is small.", "The remaining notes are on the crystal's structure and ground state.", "The magnetic order is undecided, since the lowest states are too close to rank with confidence."]}, "run_times": {"this_property": ["Our DFT code, r²SCAN single point with electric field gradients (6 atoms, 4,224 k-points): 26 s on 16 vCPUs (AMD EPYC).", "Our DFT code, r²SCAN single point with electric field gradients (6 atoms, 2,048 k-points): 53 s on 4 vCPUs (AMD EPYC).", "Together these used 10 vCPU-minutes."]}}